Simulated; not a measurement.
{"formula": "SrCeO3", "space_group": "Pnma", "property": "lattice thermal conductivity", "of": {"temperature_K": 600}, "method": {"name": "the phonons' Boltzmann equation with three-phonon, four-phonon and isotope scattering, and wave-like tunnelling between branches, on forces from r²SCAN", "program": "The DFT code, phono3py 4.13 and FourPhonon 1.3, with our own scripts for the force constants", "known_error": "In our tests near 300 K, some in PBEsol, crystals that were too anharmonic for this method or had imaginary modes came out at 0.3 to 4 times the measured value."}, "notes": ["The crystal is taken as perfectly ordered, and any mixing of its elements on one kind of site, as in a solid solution, would usually lower the conductivity, and greatly if their masses differ widely.", "An element's sites are numbered in the order in which the structure lists them.", "Wavevectors q are in the reciprocal axes of the conventional cell.", "The remaining notes are on the crystal's structure and ground state.", "The gap in r²SCAN is typically 20 to 30% too narrow, by our tests."], "caution": "Some of these results are doubtful; see the notes after them.", "values": {"conductivity_W_per_m_K": null}, "structure": {"cell": {"a": 6.172, "b": 8.599, "c": 6.008}, "sites": [["Sr", "4c", 0.0479, 0.25, 0.4864], ["Ce", "4a", 0, 0, 0], ["O", "4c", 0.4542, 0.25, 0.6083], ["O", "8d", 0.2015, 0.5585, 0.7009]], "relaxed_in": "r²SCAN", "starting_structure": "a calculated one from the Materials Project"}, "ground_state": {"method": "r²SCAN", "program": "dft", "energy_above_hull_meV_per_atom": 21, "magnetic_order": "none"}, "notes_on_the_results": {"notes": ["The conductivity isn't settled, since at 600 K the calculated widths of its phonons are on average 12.1% of their frequencies, and we trust this perturbation theory only up to 8%. Without four-phonon scattering, whose calculated rates are unsure once they are so high, the mean width would be 7.4%. The fitted force constants give no imaginary phonon.", "The solution itself came to 1.33 W/(m K), as a mean over directions. That and the figures below may be far off, and count as no values. In our tests, crystals that were too anharmonic mostly came out at 0.4 to 0.9 times their measured conductivities, but CuI at 4 times. The force constants were fitted to the forces in 70 randomly displaced supercells, with Born charges found by perturbation theory with r²SCAN.", "By direction, the solution came to 1.29 W/(m K) along a, 1.32 along b and 1.37 along c.", "The heat capacity is 2.50 MJ/(m³ K). In displacements as large as classical thermal motion's, the cubic forces are 22% of the harmonic ones. The strongest bonds set that figure, which says little of a loosely held atom. Over all the modes, most of which carry little heat, the phonons' widths are on average 12.1% of their frequencies, and would be 7.4% without four-phonon scattering. Four-phonon collisions make 28% of the scattering of those that carry the heat.", "Half of the heat is carried by phonons below 46 cm⁻¹, and nine tenths below 247, in a spectrum that reaches 654. Half is carried by free paths of over 12 nm, in modes that hold 0.34% of the heat capacity. Half is carried by phonons that are faster than 2.8 km/s, and half by those that live longer than 3.0 ps. These medians follow whichever modes still carry the heat, so more scattering can raise them.", "By frequency, in steps of 50 cm⁻¹ from zero, the shares of the heat are 55, 20, 9, 4, 2, 3 and 3%, with 4% above 350. By branch, counted from the lowest at each wavevector, the first 6 carry 21, 22, 27, 1, 1 and 1%, and the other 54 together 28%.", "These are the 8 modes with the largest shares of the heat on this mesh of 315 wavevectors, each with its number of equivalent wavevectors, its frequency, speed and lifetime, and their joint share: branch 3 at q = (0, 1/5, 0), ×2, 44 cm⁻¹, 5.4 km/s, 9.4 ps, 6.2%; branch 3 at q = (1/7, 0, 0), ×2, 46 cm⁻¹, 5.8 km/s, 7.5 ps, 5.6%; branch 3 at q = (0, 0, 1/9), ×2, 35 cm⁻¹, 5.6 km/s, 9.8 ps, 5.0%; branch 3 at q = (1/7, 0, 1/9), ×4, 57 cm⁻¹, 5.5 km/s, 3.0 ps, 3.2%; branch 1 at q = (0, 0, 1/9), ×2, 18 cm⁻¹, 2.9 km/s, 22 ps, 2.9%; branch 2 at q = (1/7, 0, 0), ×2, 24 cm⁻¹, 3.1 km/s, 14 ps, 2.8%; branch 1 at q = (1/7, 0, 1/9), ×4, 29 cm⁻¹, 2.8 km/s, 9.7 ps, 2.7%; branch 1 at q = (0, 1/5, 0), ×2, 22 cm⁻¹, 2.9 km/s, 13 ps, 2.5%. The modes nearest Γ also stand for the longer waves that the mesh misses, so their shares, and those of the lowest frequencies, depend on the mesh. The four-phonon rates are sampled at random, so the lifetime and share of a mode that is scattered mostly that way can be far off.", "It would be 29% higher without four-phonon scattering, the same with one isotope of each element, and the same by relaxation times, which treat every collision as resisting the flow. Tunnelling between modes gives 44% of it, or 0.59 W/(m K), which is left out of the shares of the heat above. Our own correction for the longest sound waves, which phono3py's mesh samples poorly, gives 11% of the conductivity. In grains of 100 nm, whose walls scatter every phonon, it is 1.20 W/(m K), or 90% as much. That includes 0.59 W/(m K) of tunnelling, which was calculated again with the walls' scattering added to the modes' widths. Of the heat in those grains, tunnelling aside, half is carried below 55 cm⁻¹ and nine tenths below 275, and the lowest three branches carry 64%. With tunnelling, the conductivity within such a grain is 1.16 W/(m K) along a, 1.20 along b and 1.25 along c. Tunnelling isn't calculated again for the mean values without four-phonon scattering and with one isotope of each element, but is held at 0.59 W/(m K).", "By the fitted force constants, the lowest optical mode at Γ is 72 cm⁻¹, with 47% of its kinetic energy on O (46% on O2), 37% on Ce and 16% on Sr; and the lowest mode of the waves that double the cell, at q = (1/2, 0, 1/2), is 49 cm⁻¹, moving the atoms mostly along b, with 52% of its kinetic energy on Sr, 25% on O (23% on O2) and 23% on Ce. A mode can be low because its atoms are heavy, so these shares needn't show which atom is held most loosely.", "At 600 K its phonons are strongly damped. Heat then also shifts their frequencies, which is left out, and can change the value by a third or more.", "A separate calculation of its harmonic spectrum, by frozen waves, found no imaginary mode at its own wavevectors.", "The remaining notes are on the crystal's structure and ground state.", "Learned potentials relaxed some other structures of this formula and put them higher, and DFT didn't calculate them, so one may still be lower."]}, "run_times": {"this_property": ["Drawing of randomly displaced supercells: 2 s on 4 vCPUs (Intel Xeon).", "r²SCAN single point, 65 runs: from 15 s (60 atoms, 4 k-points) to 4.9 min (100 atoms, 4 k-points) on 4 vCPUs, summing to 60 min.", "r²SCAN single point, 2 runs (100 atoms, 6 k-points): 4 s each on one H100 GPU.", "r²SCAN single point, 7 runs: from 13 s (100 atoms, 2 k-points) to 24 s (100 atoms, 4 k-points) on 16 vCPUs (AMD EPYC), summing to 2.0 min.", "r²SCAN DFPT permittivity and Born charges with their ground state (20 atoms, 72 k-points, 288-point k-mesh for the field's response in a reduced basis): 3.4 min on 16 vCPUs (AMD EPYC).", "phono3py and FourPhonon, phonon Boltzmann transport with three-phonon scattering and randomly sampled four-phonon processes, after a fit of force constants to given forces (20 atoms, 315 three-phonon q-points): 4.5 min on 16 vCPUs (AMD EPYC).", "Together these used 6.6 vCPU-hours and 8 s of an H100."]}}